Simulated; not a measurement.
{"formula": "VMn2B4", "space_group": "Immm", "property": "Bader charges", "method": {"name": "r²SCAN, with Bader's analysis of the density", "program": "our DFT code", "known_error": "In our tests on over 100 crystals, our DFT code's and VASP's mean charges of an element differed by 0.01 e in the median, and by about 0.3 e at most, in perchlorates, where our DFT code's match a calculation with all the electrons."}, "notes": ["A Bader charge is not an oxidation state: in a salt it's usually smaller, and in an alloy it also counts how the atoms share the space.", "Our own script averages the atoms' charges, and gives any maximum of the density on a bond between two like atoms of a non-metal or metalloid to those atoms.", "Electrons between the atoms, as in an electride, count as an atom's unless the density has a maximum there.", "The remaining notes are on the crystal's structure and ground state.", "r²SCAN can give a metal moments that are too large, or that the real one lacks, and can choose the wrong order."], "values": {"mean_charges_e": {"V": 1.33, "Mn": 0.71, "B": -0.69}, "mean_basin_volumes_Å3": {"V": 7.9, "Mn": 9.0, "B": 7.8}}, "structure": {"cell": {"a": 2.956, "b": 3.023, "c": 12.762}, "sites": [["V", "2a", 0, 0, 0], ["Mn", "4j", 0.5, 0, 0.1862], ["B", "4i", 0, 0, 0.4323], ["B", "4j", 0.5, 0, 0.3582]], "relaxed_in": "r²SCAN", "starting_structure": "a calculated one, made by putting other elements into a structure from the Materials Project or the Crystallography Open Database and relaxing it with the learned potential PET-OMat"}, "ground_state": {"method": "r²SCAN", "program": "our DFT code", "energy_above_hull_meV_per_atom": 0, "magnetic_order": "ferromagnetic"}, "run_times": {"this_property": ["Our DFT code, r²SCAN single point with Bader charges (7 atoms, 1,600 k-points, spin-polarised): 21 s on 16 vCPUs (AMD EPYC)."]}}